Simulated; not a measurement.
{"formula": "HgICl2", "space_group": "P-1", "property": "relaxed structure and formation energy", "method": {"name": "r²SCAN+rVV10", "program": "dft", "known_error": "On crystals of molecules or chains in our tests, it missed measured formation enthalpies by 0.07 eV per atom and volumes by 3% on average. Its competing phases and elements may have used any of our builds. Put on one zero, their energies agreed within 0.13 meV per atom in nine of ten, but about one magnetic run in fifty ended in another state."}, "notes": ["The values with spin–orbit coupling rest on a further run, with no atom moved. All the others leave it out.", "The hull is built from a list of measured and predicted phases of these elements, in the same method. Most of those were relaxed by a learned potential and then loosely by DFT, which in a few left the potential's cell as it was.", "A label such as Cl1 counts that element's sites, in the structure's order.", "The formation energy is relative to solid Hg, solid I₂ and Cl₂ molecules.", "Our list of phases has no other structure of this formula, so none was compared."], "caution": "Some of these results are doubtful; see the notes after them.", "values": {"formation_energy_eV_per_atom": -0.566, "energy_above_hull_meV_per_atom": 68, "cohesive_energy_eV_per_atom": 1.77, "band_gap_eV": 0.39, "gap_is_direct": false, "least_direct_gap_eV": 0.42, "density_g_per_cm3": 4.62, "volume_Å3_per_atom": 35.8, "magnetic_order": "none", "formation_energy_with_spin_orbit_eV_per_atom": -0.563, "band_gap_with_spin_orbit_eV": 0.37, "least_direct_gap_with_spin_orbit_eV": 0.39, "dimensions_of_bonding": 1, "is_polar": false, "nearest_neighbours_Å": {"Hg–Cl": 2.3, "I–I": 2.79}, "neighbours": {"Hg": "6 Cl (2 at 2.30 to 2.31 and 4 at 3.23 to 3.32 Å, the nearest two 177° apart)", "I": "2 I at 2.79 and 3.00 Å (142° apart)", "Cl1": "3 Hg (1 at 2.31 and 2 at 3.23 Å)", "Cl2": "1 Hg at 2.30 Å"}, "shortest_distances_of_other_pairs_Å": {"Hg–Hg": 3.92}, "lowest_mixture_of_other_formulas": [{"formula": "HgCl2", "space_group": "Pnma", "share_of_atoms": 0.75, "formation_energy_eV_per_atom": -0.845, "structure_is_from": "the Materials Project"}, {"formula": "I2", "share_of_atoms": 0.25}], "energy_above_that_mixture_meV_per_atom": 68}, "structure": {"cell": {"a": 5.471, "b": 5.694, "c": 9.553, "alpha": 105.76, "beta": 88.88, "gamma": 90.01}, "sites": [["Hg", "2i", 0.2505, 0.2491, 0.4875], ["I", "2i", 0.2601, 0.9227, 0.01], ["Cl", "2i", 0.2446, 1.0159, 0.651], ["Cl", "2i", 0.2559, 0.5025, 0.3361]], "relaxed_in": "r²SCAN+rVV10", "before_relaxation": {"source": "a calculated one from the Alexandria database", "space_group": "P-1", "cell": {"a": 5.585, "b": 6.479, "c": 10.365, "alpha": 88.9, "beta": 89, "gamma": 89.89}, "sites": [["Hg", "2i", 0.2497, 0.249, 0.4958], ["I", "2i", 0.2617, 0.9689, 0.0388], ["Cl", "2i", 0.2453, 0.9607, 0.6328], ["Cl", "2i", 0.2541, 0.5386, 0.3607]]}}, "notes_on_the_results": {"notes": ["DFT reaches this structure both by itself and after a learned potential has taken the relaxation's first steps. No distortion of lower symmetry was looked for, except any that an order of spins or orbitals brings, so the crystal may be unstable against one.", "With a gap as narrow as this crystal's, r²SCAN+rVV10 can put the wrong valley lowest, as it does in Ge.", "The crystal's relaxation moved far from the starting structure.", "Through its 6 Cl, Hg shares edges with 6 Hg. That count leaves out I.", "The strongest bonds, judged by their lengths, form chains and separate HgCl₂ groups, and the shortest contact between those is Hg–Cl at 3.23 Å. That joins two of one kind of part, and not parts of different kinds.", "No moments survive from a start with parallel spins.", "The band gap is indirect, from the zone-boundary point k = (0.5, −0.5, 0.5) to the zone-boundary point k = (0.5, 0, 0.5). The least direct gap lies at the zone-boundary point k = (0.5, 0, 0). Here k is in the reciprocal axes of the conventional cell.", "Spin–orbit coupling changes the gap by at most a third, and on average narrows the direct gaps by under a third of the least one, so the bands are taken not to be inverted by it.", "In r²SCAN+rVV10, a gap as narrow as this crystal's is often half the real one, or less."]}, "run_times": {"relaxation_and_ground_state": ["The learned potential PET-MAD, first guess at the structure, which DFT may not use (8 atoms): 14 s on 4 vCPUs (AMD EPYC).", "r²SCAN+rVV10 single point, 3 runs (8 atoms): from 13 s (32 k-points, spin-polarised) to 15 s (48 k-points) on 4 vCPUs (Intel Xeon), summing to 42 s.", "r²SCAN+rVV10 single point, 2 runs (8 atoms, 192 k-points): 7 to 12 s each on 16 vCPUs.", "r²SCAN+rVV10 relaxation, 6 runs (8 atoms): from 7 s (72 k-points, 2 steps) to 36 s (140 k-points, 12 steps) on 16 vCPUs, summing to 93 s.", "r²SCAN+rVV10 single point with band energies, 2 runs (8 atoms, 90 k-points): 8 s (bands at 69 k-points) and 12 s (bands at 251 k-points) on 16 vCPUs (Intel Xeon).", "r²SCAN+rVV10+SOC single point with band energies, 2 runs (8 atoms, 48 k-points): 15 s (bands at 14 k-points) and 82 s (with a search for the band edges over many further k-points) on 16 vCPUs (Intel Xeon).", "Together these used 65 vCPU-minutes."]}}